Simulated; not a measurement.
{"material": "amorphous Al₅₂Ti₂₆Zr₁₃Bi₉ oxide", "nominal_atomic_percent": {"Al": 19.29, "Bi": 3.34, "O": 62.89, "Ti": 9.65, "Zr": 4.82}, "how_its_cells_were_made": "The learned potential PET-MAD-S 1.6 cooled 6 melts of about 100 atoms (starting temperature 3300 to 3800 K) at 72 to 83 K/ps, with its pressure corrected to DFT's, to 45% of their starting temperature, and then to 300 K in a few ps. VASP, in r²SCAN+rVV10 without spin, then relaxed each glass's atoms and volume at 0 K. Springs kept the hot anions from pairing. So fast a quench leaves more disorder than a real glass has, and the composition may really crystallise or unmix.", "cell": "Number 4 of 6. One cell's values scatter about the glass's.", "atoms_in_the_cell": {"Al": 19, "Bi": 3, "O": 63, "Ti": 10, "Zr": 5}, "structure": {"method": "A learned potential's quench, last relaxed in r²SCAN+rVV10 by our DFT code.", "cubic_cell_side_angstrom": 10.508, "positions_angstrom": {"Al": [[7.98, 4.02, 4.45], [6.76, 9.96, 0.99], [8.39, 7.23, 4.73], [1.4, 1.74, 9.1], [5.0, 4.14, 1.27], [10.29, 1.64, 0.79], [4.42, 7.36, 1.21], [2.68, 2.54, 1.5], [5.01, 3.09, 4.37], [5.01, 8.5, 9.3], [4.0, 0.03, 1.15], [1.94, 9.29, 8.1], [4.1, 2.46, 9.34], [4.58, 5.41, 8.97], [5.02, 7.92, 4.32], [1.67, 4.46, 7.92], [3.34, 7.18, 7.07], [6.69, 0.54, 8.56], [1.96, 8.63, 0.78]], "Bi": [[0.69, 5.42, 1.0], [7.29, 6.6, 1.99], [4.23, 0.39, 6.61]], "O": [[3.81, 1.64, 0.4], [2.41, 0.44, 8.43], [8.28, 2.77, 3.22], [0.83, 4.97, 9.49], [0.25, 8.96, 1.28], [1.33, 8.62, 9.59], [8.33, 9.93, 8.43], [10.17, 7.27, 5.3], [8.74, 7.92, 3.06], [2.62, 3.06, 8.64], [5.05, 2.89, 2.56], [3.82, 8.94, 0.31], [8.11, 8.84, 5.56], [8.76, 5.53, 4.03], [5.64, 5.11, 7.62], [8.25, 4.89, 9.07], [6.45, 10.5, 6.86], [5.08, 5.77, 1.86], [1.77, 4.07, 6.1], [6.31, 4.29, 4.96], [2.41, 6.9, 1.17], [7.86, 1.91, 8.46], [3.87, 2.24, 5.49], [6.78, 3.73, 1.19], [3.72, 8.65, 8.05], [9.82, 6.77, 0.03], [7.74, 6.5, 6.35], [5.5, 0.29, 1.96], [0.06, 9.59, 3.97], [0.15, 5.42, 7.24], [0.23, 2.44, 7.96], [2.31, 9.65, 4.88], [10.32, 1.04, 2.47], [9.31, 3.52, 5.49], [4.82, 6.83, 9.97], [5.16, 1.55, 8.34], [1.8, 7.91, 6.77], [6.23, 7.94, 8.05], [1.02, 1.44, 5.02], [0.28, 9.85, 7.16], [3.68, 4.37, 4.17], [7.38, 1.3, 0.64], [3.89, 7.51, 3.07], [0.62, 3.56, 3.77], [3.08, 5.71, 8.02], [4.82, 3.98, 9.97], [3.03, 4.27, 1.57], [5.29, 9.56, 4.72], [2.57, 1.81, 3.08], [6.07, 8.23, 1.45], [8.38, 9.28, 0.73], [4.53, 6.96, 5.78], [6.23, 1.75, 4.34], [1.38, 2.23, 0.39], [10.33, 0.58, 9.81], [7.82, 0.02, 2.9], [8.92, 1.01, 5.48], [6.56, 7.01, 4.08], [2.46, 10.04, 1.94], [9.5, 3.17, 0.55], [9.24, 7.64, 8.27], [5.98, 9.94, 9.81], [1.57, 5.98, 3.8]], "Ti": [[0.63, 8.82, 5.62], [9.39, 9.49, 2.44], [2.2, 2.91, 4.77], [3.13, 5.72, 3.04], [6.72, 1.94, 2.3], [6.09, 5.81, 6.1], [9.7, 5.88, 8.79], [9.89, 2.14, 4.18], [1.64, 0.14, 3.55], [7.76, 8.4, 7.37]], "Zr": [[7.07, 0.01, 4.83], [0.13, 5.2, 5.18], [9.48, 1.07, 7.45], [7.86, 3.2, 10.08], [9.79, 8.97, 9.83]]}}, "density": {"method": "The volume that VASP's r²SCAN+rVV10 gave after the learned potential's quench.", "known_error": "It was 4% from the measured density (root mean square) in 45 oxide glasses and dense films.", "g_per_cm3": 4.41}, "thermal_conductivity": {"method": "Calculated by the harmonic theory of Allen and Feldman, in r²SCAN+rVV10 without spin, by our plane-wave PAW DFT code. That relaxed the cell's atoms again at its volume, to 0.003 eV/Å, and found its force constants by perturbation theory, at 500 eV and Γ. They were interpolated to 4×4×4 wavevectors, with the long-ranged forces of the Born charges. A mode's diffusivity sums its couplings to the others by the heat flux, and we gave that sum's delta function a Gaussian's standard deviation of 1.3 meV, which is four spacings of the lower half of the modes. The modes have Bose–Einstein statistics, and the structure is frozen at every temperature. Anharmonicity, the long free paths of sound waves, any electrons' heat and a film's interfaces are left out.", "known_error": "It usually reads low, and it failed its check on films. For about 55 bulk oxide glasses at room temperature, it gave a median 0.8 of the measured value, and 0.65 to 1.1 for eight in ten. About a quarter of those were measured as diffusivities, which we multiplied by our own heat capacities. For 19 oxide and nitride films the median was 0.8 too, but that range was 0.5 to 1.6, and it predicted the changes between one laboratory's films no better than assuming none. In–Zn and In–Ga–Zn oxides read 0.45 to 0.75, and no oxide of Hf or Zr could be checked. Other temperatures are nearly unchecked, and the cold values can be much lower still, as Si₃N₄'s was at 100 K.", "at_300_k_w_per_m_k": 1.09, "along_x_y_and_z_at_300_k_w_per_m_k": [1.15, 1.1, 1.03], "by_temperature_w_per_m_k": {"100 K": 0.432, "150 K": 0.674, "200 K": 0.859, "250 K": 0.995, "300 K": 1.09, "400 K": 1.22, "500 K": 1.29, "600 K": 1.34}}, "dielectric_response": {"method": "Perturbation theory in r²SCAN+rVV10 by our DFT code, on a shifted 2×2×2 mesh, with the ions' part from the harmonic modes at Γ. One soft mode can dominate that part in a cell.", "known_error": "These weren't themselves checked against measurements. In 356 oxide cells both constants were a median 2% above those of a method in VASP, whose static constant erred by about 25% against measured oxides. That one was 1.6 to 1.8 times too high for five of nine films with much La or Zr, and only 0.4 to 0.6 of the four highest measured constants, those of Nb₂O₅, SrTa₂O₆, LaLuO₃ and a bismuth borate.", "electronic_dielectric_constant": 4.03, "static_dielectric_constant": 16.0, "mean_born_charges_e": {"Al": 3.05, "Bi": 4.05, "O": -2.23, "Ti": 4.54, "Zr": 4.99}}, "run_times": ["r²SCAN+rVV10 relaxation, perturbation theory with a field and Allen–Feldman sums in our DFT code (100 atoms): 421 s on 16 vCPUs (AMD EPYC)."]}